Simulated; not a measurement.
{"material": "amorphous Ta₀.₇Ga₀.₃O₂.₂ on GaN", "family": "amorphous insulators on GaN and silicon carbide", "design": {"channel": "GaN", "host": "Ta", "guest": "Ga", "share": 0.3, "nitrogen": 0}, "what": "one periodic stack of amorphous Ta₀.₇Ga₀.₃O₂.₂ and GaN(0001), with two interfaces", "formula": "Ga130Ta24H18N120O84", "method": "Quenched from the melt with the learned potential PET-MAD, and partly relaxed in r²SCAN with the channel's inner planes held. The barriers use this stack's line-up, HSE06 edges for the channel, and dielectric-dependent PBE0 edges for the vibrating glass. The channel is two mirrored halves, whose backs are capped with hydrogen and face each other across a gap.", "check_against_measurements": {"summary": "Barriers for holes were compared with 18 photoemission values from three groups, mostly of simple oxides on GaN. A change of insulator within one group's values was 0.63 eV off, against 1.03 eV for predicting no change, but among the metal oxides alone it was hardly better than predicting no change. Barriers for electrons failed the same check (1.6 eV off, no better than no change), and oxynitrides, the interface's own dipole and the other properties are unchecked.", "properties": {"barrier for holes": {"bar": "missed, with an error in a change of 0.63 eV, where 0.5 was allowed and predicting no change gives 1.03", "least_change_taken_as_resolved": "0.65 eV"}}, "failed": {"barrier for electrons": "an error in a change of 1.63 eV, against a bar of 0.50 and 1.60 for predicting no change"}}, "known_limit": "Against 12 measured cases on GaN and SiC, ten of this method's conduction edges were within about 0.8 eV, as often high as low. MgO's was about 3 eV too low, and that of an oxide of Al and Ti 1.5 eV too high. So a change in the barrier for electrons between insulators was no better than predicting none.", "caveats": ["By our own rule, a cell is partly crystallised if its cations' strongest Bragg peak is over half a perfect crystal's. Glassy ones have 0.15 to 0.4 of it, and some lie between.", "The hybrid's gaps of these glasses can miss those of real films by about 2 eV either way. Silica's is 9.9 eV against a measured 8.9 (Afanas'ev and Stesmans, 2000), and MgO's barriers on GaN are 2.3 eV for holes and 0.1 for electrons, against a measured 1.2 and 2.8 (Supardan and colleagues, 2019)."], "against_photoemission": "This very pair wasn't compared. In the check's Ta₂O₅ on GaN, the insulator's conduction edge over the channel's valence edge is 0.78 eV above one group's measured value, and the barrier for holes is 0.44 eV above one group's measured value. This design may miss by another amount.", "quench_ps": 13.8, "partly_crystallised": false, "strongest_bragg_peak_of_the_cations": 0.258, "barriers_ev": {"electrons": 1.561, "holes": 1.339}, "r2scan_gap_at_one_k_point_ev": 1.98, "largest_force_left_ev_angstrom": 0.085, "structure_from_learned_potential": {"lattice_angstrom": [[9.567, 5.524, 0.0], [-9.567, 5.524, 0.0], [0.0, 0.0, 47.37]], "sites_fractional": [["Ga", 0.0005, 0.5004, 0.5918], ["Ga", 0.1707, 0.8351, 0.5925], ["Ga", 0.0011, 0.0013, 0.5856], ["Ga", 0.1708, 0.3417, 0.5922], ["Ga", 0.3333, 0.6676, 0.591], ["Ga", 0.3327, 0.164, 0.5924], ["Ga", 0.4998, 0.5014, 0.5929], ["Ga", 0.6646, 0.8353, 0.5936], ["Ga", 0.4998, 0.9987, 0.5908], ["Ga", 0.6694, 0.334, 0.5924], ["Ga", 0.8359, 0.6662, 0.5946], ["Ga", 0.838, 0.1703, 0.5915], ["N", 0.1659, 0.6683, 0.5784], ["N", 0.3333, 0.9999, 0.5776], ["N", 0.1681, 0.1713, 0.5794], ["N", 0.3359, 0.5015, 0.5775], ["N", 0.501, 0.8337, 0.5779], ["N", 0.4998, 0.3326, 0.58], ["N", 0.67, 0.6697, 0.5807], ["N", 0.8335, 0.0003, 0.5787], ["N", 0.6688, 0.1659, 0.579], ["N", 0.8336, 0.5006, 0.5786], ["N", 0.0032, 0.8351, 0.579], ["N", 0.0032, 0.3366, 0.5777], ["Ga", 0.1666, 0.6667, 0.5374], ["Ga", 0.333, 0.9995, 0.5371], ["Ga", 0.1686, 0.1692, 0.537], ["Ga", 0.334, 0.5003, 0.5371], ["Ga", 0.5001, 0.8331, 0.5372], ["Ga", 0.5003, 0.3336, 0.5381], ["Ga", 0.6674, 0.6672, 0.5386], ["Ga", 0.8315, 0.9997, 0.5369], ["Ga", 0.6669, 0.1668, 0.5376], ["Ga", 0.8335, 0.5001, 0.5377], ["Ga", 0.0003, 0.8314, 0.5371], ["Ga", 0.0008, 0.3344, 0.5372], ["N", 0.0, 0.5, 0.524], ["N", 0.1667, 0.8333, 0.524], ["N", 0.0, 0.0, 0.524], ["N", 0.1667, 0.3333, 0.524], ["N", 0.3333, 0.6667, 0.524], ["N", 0.3333, 0.1667, 0.524], ["N", 0.5, 0.5, 0.524], ["N", 0.6667, 0.8333, 0.524], ["N", 0.5, 0.0, 0.524], ["N", 0.6667, 0.3333, 0.524], ["N", 0.8333, 0.6667, 0.524], ["N", 0.8333, 0.1667, 0.524], ["Ga", 0.0, 0.5, 0.4827], ["Ga", 0.1667, 0.8333, 0.4827], ["Ga", 0.0, 0.0, 0.4827], ["Ga", 0.1667, 0.3333, 0.4827], ["Ga", 0.3333, 0.6667, 0.4827], ["Ga", 0.3333, 0.1667, 0.4827], ["Ga", 0.5, 0.5, 0.4827], ["Ga", 0.6667, 0.8333, 0.4827], ["Ga", 0.5, 0.0, 0.4827], ["Ga", 0.6667, 0.3333, 0.4827], ["Ga", 0.8333, 0.6667, 0.4827], ["Ga", 0.8333, 0.1667, 0.4827], ["N", 0.1667, 0.6667, 0.4691], ["N", 0.3333, 1.0, 0.4691], ["N", 0.1667, 0.1667, 0.4691], ["N", 0.3333, 0.5, 0.4691], ["N", 0.5, 0.8333, 0.4691], ["N", 0.5, 0.3333, 0.4691], ["N", 0.6667, 0.6667, 0.4691], ["N", 0.8333, 1.0, 0.4691], ["N", 0.6667, 0.1667, 0.4691], ["N", 0.8333, 0.5, 0.4691], ["N", 0.0, 0.8333, 0.4691], ["N", 1.0, 0.3333, 0.4691], ["Ga", 0.1667, 0.6667, 0.4278], ["Ga", 0.3333, 1.0, 0.4278], ["Ga", 0.1667, 0.1667, 0.4278], ["Ga", 0.3333, 0.5, 0.4278], ["Ga", 0.5, 0.8333, 0.4278], ["Ga", 0.5, 0.3333, 0.4278], ["Ga", 0.6667, 0.6667, 0.4278], ["Ga", 0.8333, 1.0, 0.4278], ["Ga", 0.6667, 0.1667, 0.4278], ["Ga", 0.8333, 0.5, 0.4278], ["Ga", 0.0, 0.8333, 0.4278], ["Ga", 1.0, 0.3333, 0.4278], ["N", 0.0, 0.5, 0.4143], ["N", 0.1667, 0.8333, 0.4143], ["N", 0.0, 0.0, 0.4143], ["N", 0.1667, 0.3333, 0.4143], ["N", 0.3333, 0.6667, 0.4143], ["N", 0.3333, 0.1667, 0.4143], ["N", 0.5, 0.5, 0.4143], ["N", 0.6667, 0.8333, 0.4143], ["N", 0.5, 0.0, 0.4143], ["N", 0.6667, 0.3333, 0.4143], ["N", 0.8333, 0.6667, 0.4143], ["N", 0.8333, 0.1667, 0.4143], ["Ga", 0.0, 0.5, 0.373], ["Ga", 0.1667, 0.8333, 0.373], ["Ga", 0.0, 0.0, 0.373], ["Ga", 0.1667, 0.3333, 0.373], ["Ga", 0.3333, 0.6667, 0.373], ["Ga", 0.3333, 0.1667, 0.373], ["Ga", 0.5, 0.5, 0.373], ["Ga", 0.6667, 0.8333, 0.373], ["Ga", 0.5, 0.0, 0.373], ["Ga", 0.6667, 0.3333, 0.373], ["Ga", 0.8333, 0.6667, 0.373], ["Ga", 0.8333, 0.1667, 0.373], ["N", 0.1667, 0.6667, 0.3595], ["N", 0.3333, 1.0, 0.3595], ["N", 0.1667, 0.1667, 0.3595], ["N", 0.3333, 0.5, 0.3595], ["N", 0.5, 0.8333, 0.3595], ["N", 0.5, 0.3333, 0.3595], ["N", 0.6667, 0.6667, 0.3595], ["N", 0.8333, 1.0, 0.3595], ["N", 0.6667, 0.1667, 0.3595], ["N", 0.8333, 0.5, 0.3595], ["N", 0.0, 0.8333, 0.3595], ["N", 1.0, 0.3333, 0.3595], ["H", 0.3333, 1.0, 0.338], ["H", 0.1667, 0.1667, 0.338], ["H", 0.3333, 0.5, 0.338], ["H", 0.5, 0.8333, 0.338], ["H", 0.6667, 0.6667, 0.338], ["H", 0.6667, 0.1667, 0.338], ["H", 0.8333, 0.5, 0.338], ["H", 0.0, 0.8333, 0.338], ["H", 1.0, 0.3333, 0.338], ["Ga", 0.9983, 0.5039, 0.9987], ["Ga", 0.1674, 0.8374, 0.9999], ["Ga", 0.998, 0.0025, 0.0013], ["Ga", 0.166, 0.336, 1.0], ["Ga", 0.3332, 0.6716, 0.0004], ["Ga", 0.3351, 0.1725, 0.9983], ["Ga", 0.4985, 0.5039, 0.0005], ["Ga", 0.6663, 0.8367, 0.0014], ["Ga", 0.5017, 0.0065, 0.9995], ["Ga", 0.6656, 0.3338, 0.0011], ["Ga", 0.8353, 0.6716, 0.0001], ["Ga", 0.8318, 0.1684, 1.0], ["N", 0.1654, 0.6689, 0.0133], ["N", 0.333, 0.0056, 0.0129], ["N", 0.1674, 0.169, 0.013], ["N", 0.3311, 0.5039, 0.0139], ["N", 0.5003, 0.8391, 0.0136], ["N", 0.4988, 0.3374, 0.0136], ["N", 0.6672, 0.6683, 0.0137], ["N", 0.8318, 0.0022, 0.0147], ["N", 0.6654, 0.1682, 0.0146], ["N", 0.8321, 0.5026, 0.0132], ["N", 0.002, 0.8369, 0.014], ["N", 0.0006, 0.3385, 0.0125], ["Ga", 0.1664, 0.6667, 0.0545], ["Ga", 0.3334, 0.0011, 0.0542], ["Ga", 0.1674, 0.167, 0.0544], ["Ga", 0.333, 0.5005, 0.0548], ["Ga", 0.5001, 0.8345, 0.0547], ["Ga", 0.4995, 0.3335, 0.0546], ["Ga", 0.6669, 0.6666, 0.0548], ["Ga", 0.8331, 0.0005, 0.0552], ["Ga", 0.6664, 0.1663, 0.055], ["Ga", 0.8334, 0.5003, 0.0545], ["Ga", 0.0006, 0.8337, 0.0549], ["Ga", 0.0001, 0.3342, 0.0542], ["N", 0.0, 0.5, 0.0683], ["N", 0.1667, 0.8333, 0.0683], ["N", 0.0, 0.0, 0.0683], ["N", 0.1667, 0.3333, 0.0683], ["N", 0.3333, 0.6667, 0.0683], ["N", 0.3333, 0.1667, 0.0683], ["N", 0.5, 0.5, 0.0683], ["N", 0.6667, 0.8333, 0.0683], ["N", 0.5, 0.0, 0.0683], ["N", 0.6667, 0.3333, 0.0683], ["N", 0.8333, 0.6667, 0.0683], ["N", 0.8333, 0.1667, 0.0683], ["Ga", 0.0, 0.5, 0.1097], ["Ga", 0.1667, 0.8333, 0.1097], ["Ga", 0.0, 0.0, 0.1097], ["Ga", 0.1667, 0.3333, 0.1097], ["Ga", 0.3333, 0.6667, 0.1097], ["Ga", 0.3333, 0.1667, 0.1097], ["Ga", 0.5, 0.5, 0.1097], ["Ga", 0.6667, 0.8333, 0.1097], ["Ga", 0.5, 0.0, 0.1097], ["Ga", 0.6667, 0.3333, 0.1097], ["Ga", 0.8333, 0.6667, 0.1097], ["Ga", 0.8333, 0.1667, 0.1097], ["N", 0.1667, 0.6667, 0.1232], ["N", 0.3333, 1.0, 0.1232], ["N", 0.1667, 0.1667, 0.1232], ["N", 0.3333, 0.5, 0.1232], ["N", 0.5, 0.8333, 0.1232], ["N", 0.5, 0.3333, 0.1232], ["N", 0.6667, 0.6667, 0.1232], ["N", 0.8333, 1.0, 0.1232], ["N", 0.6667, 0.1667, 0.1232], ["N", 0.8333, 0.5, 0.1232], ["N", 0.0, 0.8333, 0.1232], ["N", 1.0, 0.3333, 0.1232], ["Ga", 0.1667, 0.6667, 0.1645], ["Ga", 0.3333, 1.0, 0.1645], ["Ga", 0.1667, 0.1667, 0.1645], ["Ga", 0.3333, 0.5, 0.1645], ["Ga", 0.5, 0.8333, 0.1645], ["Ga", 0.5, 0.3333, 0.1645], ["Ga", 0.6667, 0.6667, 0.1645], ["Ga", 0.8333, 1.0, 0.1645], ["Ga", 0.6667, 0.1667, 0.1645], ["Ga", 0.8333, 0.5, 0.1645], ["Ga", 0.0, 0.8333, 0.1645], ["Ga", 1.0, 0.3333, 0.1645], ["N", 0.0, 0.5, 0.178], ["N", 0.1667, 0.8333, 0.178], ["N", 0.0, 0.0, 0.178], ["N", 0.1667, 0.3333, 0.178], ["N", 0.3333, 0.6667, 0.178], ["N", 0.3333, 0.1667, 0.178], ["N", 0.5, 0.5, 0.178], ["N", 0.6667, 0.8333, 0.178], ["N", 0.5, 0.0, 0.178], ["N", 0.6667, 0.3333, 0.178], ["N", 0.8333, 0.6667, 0.178], ["N", 0.8333, 0.1667, 0.178], ["Ga", 0.0, 0.5, 0.2193], ["Ga", 0.1667, 0.8333, 0.2193], ["Ga", 0.0, 0.0, 0.2193], ["Ga", 0.1667, 0.3333, 0.2193], ["Ga", 0.3333, 0.6667, 0.2193], ["Ga", 0.3333, 0.1667, 0.2193], ["Ga", 0.5, 0.5, 0.2193], ["Ga", 0.6667, 0.8333, 0.2193], ["Ga", 0.5, 0.0, 0.2193], ["Ga", 0.6667, 0.3333, 0.2193], ["Ga", 0.8333, 0.6667, 0.2193], ["Ga", 0.8333, 0.1667, 0.2193], ["N", 0.1667, 0.6667, 0.2328], ["N", 0.3333, 1.0, 0.2328], ["N", 0.1667, 0.1667, 0.2328], ["N", 0.3333, 0.5, 0.2328], ["N", 0.5, 0.8333, 0.2328], ["N", 0.5, 0.3333, 0.2328], ["N", 0.6667, 0.6667, 0.2328], ["N", 0.8333, 1.0, 0.2328], ["N", 0.6667, 0.1667, 0.2328], ["N", 0.8333, 0.5, 0.2328], ["N", 0.0, 0.8333, 0.2328], ["N", 1.0, 0.3333, 0.2328], ["H", 0.3333, 1.0, 0.2544], ["H", 0.1667, 0.1667, 0.2544], ["H", 0.3333, 0.5, 0.2544], ["H", 0.5, 0.8333, 0.2544], ["H", 0.6667, 0.6667, 0.2544], ["H", 0.6667, 0.1667, 0.2544], ["H", 0.8333, 0.5, 0.2544], ["H", 0.0, 0.8333, 0.2544], ["H", 1.0, 0.3333, 0.2544], ["O", 0.034, 0.2312, 0.6819], ["O", 0.99, 0.3756, 0.7816], ["Ta", 0.604, 0.9055, 0.6656], ["O", 0.4725, 0.0115, 0.9605], ["Ta", 0.3186, 0.3378, 0.9373], ["O", 0.4354, 0.1389, 0.8513], ["O", 0.6553, 0.8894, 0.8532], ["Ga", 0.3546, 0.9055, 0.7133], ["O", 0.9957, 0.8938, 0.797], ["O", 0.1379, 0.4198, 0.7286], ["Ta", 0.9892, 0.6694, 0.9364], ["O", 0.6415, 0.4381, 0.6831], ["O", 0.9883, 0.5368, 0.9603], ["O", 0.3423, 0.4071, 0.6854], ["Ta", 0.6201, 0.7054, 0.8454], ["O", 0.0601, 0.1619, 0.7421], ["O", 0.2451, 0.3793, 0.7888], ["O", 0.7637, 0.5234, 0.7613], ["O", 0.9817, 0.0405, 0.8696], ["Ga", 0.8251, 0.8829, 0.791], ["Ta", 0.7443, 0.5142, 0.7209], ["O", 0.7873, 0.7189, 0.8661], ["O", 0.2104, 0.2348, 0.9054], ["O", 0.6406, 0.3027, 0.9632], ["Ta", 0.2589, 0.039, 0.8364], ["O", 0.7059, 0.7296, 0.8108], ["Ga", 0.8451, 0.2948, 0.7183], ["O", 0.6563, 0.8071, 0.9624], ["O", 0.8046, 0.8804, 0.7535], ["Ta", 0.669, 0.276, 0.6683], ["O", 0.1695, 0.8265, 0.9607], ["O", 0.3649, 0.5119, 0.9167], ["O", 0.1462, 0.9024, 0.7448], ["O", 0.2682, 0.9353, 0.8043], ["Ta", 0.1099, 0.8391, 0.7811], ["O", 0.1994, 0.37, 0.8547], ["O", 0.6664, 0.1771, 0.9141], ["Ta", 0.5302, 0.1861, 0.9348], ["O", 0.3699, 0.0172, 0.9149], ["O", 0.5044, 0.2218, 0.7905], ["Ta", 0.8689, 0.0003, 0.7233], ["O", 0.8706, 0.6761, 0.6317], ["O", 0.3381, 0.6596, 0.6288], ["O", 0.4896, 0.3908, 0.8245], ["Ta", 0.4885, 0.6729, 0.9365], ["O", 0.442, 0.0433, 0.7392], ["Ga", 0.9599, 0.8669, 0.8766], ["O", 0.4686, 0.5088, 0.9621], ["O", 0.1805, 0.3718, 0.6312], ["Ta", 0.0145, 0.3349, 0.653], ["O", 0.9301, 0.4876, 0.7293], ["Ta", 0.1164, 0.5732, 0.7078], ["O", 0.1251, 0.9044, 0.8594], ["Ta", 0.6595, 0.5175, 0.8947], ["O", 0.4569, 0.8039, 0.9156], ["O", 0.8393, 0.5615, 0.9104], ["O", 0.4345, 0.6019, 0.8279], ["Ta", 0.0671, 0.2283, 0.8801], ["O", 0.0327, 0.6479, 0.7831], ["O", 0.2253, 0.1779, 0.8267], ["Ga", 0.1747, 0.2886, 0.7087], ["O", 0.9622, 0.9879, 0.9634], ["O", 0.183, 0.3256, 0.9612], ["O", 0.7338, 0.2704, 0.764], ["Ta", 0.3229, 0.403, 0.8242], ["O", 0.1746, 0.8256, 0.6328], ["O", 0.6695, 0.8846, 0.6307], ["O", 0.431, 0.9015, 0.6791], ["O", 0.8905, 0.1991, 0.6288], ["Ta", 0.5951, 0.2991, 0.8311], ["O", 0.2779, 0.1952, 0.7137], ["Ta", 0.8729, 0.4521, 0.7805], ["O", 0.8017, 0.984, 0.9164], ["O", 0.5238, 0.356, 0.9161], ["O", 0.1576, 0.7256, 0.914], ["O", 0.5337, 0.3727, 0.7332], ["O", 0.6666, 0.4, 0.8652], ["O", 0.8813, 0.3616, 0.6792], ["O", 0.4756, 0.5021, 0.6311], ["Ga", 0.1557, 0.0088, 0.7139], ["O", 0.0411, 0.6559, 0.6845], ["Ga", 0.817, 0.1576, 0.9264], ["O", 0.7277, 0.926, 0.694], ["Ga", 0.01, 0.6608, 0.647], ["O", 0.6809, 0.3253, 0.6308], ["O", 0.4688, 0.9845, 0.6291], ["Ta", 0.7632, 0.0771, 0.8375], ["O", 0.3569, 0.7032, 0.9617], ["O", 0.81, 0.1595, 0.9632], ["O", 0.7802, 0.4195, 0.8144], ["O", 0.2589, 0.7252, 0.7257], ["Ga", 0.4469, 0.3224, 0.6951], ["Ta", 0.3343, 0.9929, 0.6523], ["O", 0.499, 0.7044, 0.674], ["O", 0.2365, 0.9408, 0.6895], ["Ta", 0.3266, 0.8518, 0.9335], ["Ta", 0.3683, 0.5469, 0.6546], ["O", 0.3563, 0.2048, 0.9583], ["O", 0.992, 0.9735, 0.7007], ["O", 0.9801, 0.2739, 0.9077], ["O", 0.5368, 0.5488, 0.8715], ["O", 0.8267, 0.0385, 0.8047], ["O", 0.8237, 0.1385, 0.731], ["O", 0.7892, 0.6841, 0.7134], ["O", 0.1808, 0.5171, 0.6758], ["O", 0.9635, 0.8373, 0.9149], ["O", 0.464, 0.1785, 0.673], ["Ta", 0.5525, 0.2248, 0.753], ["Ta", 0.8311, 0.8639, 0.9384], ["O", 0.6714, 0.2711, 0.7133], ["O", 0.0092, 0.5016, 0.6311], ["O", 0.9137, 0.2229, 0.8538], ["O", 0.672, 0.1085, 0.6669], ["O", 0.6508, 0.149, 0.8285], ["Ga", 0.0966, 0.3171, 0.7641], ["O", 0.8637, 0.7043, 0.9613], ["O", 0.6591, 0.677, 0.9193], ["O", 0.2949, 0.1075, 0.6296]]}, "structure_after_r2scan": {"lattice_angstrom": [[9.567, 5.524, 0.0], [-9.567, 5.524, 0.0], [0.0, 0.0, 47.37]], "sites_fractional": [["Ga", 0.0009, 0.4995, 0.5919], ["Ga", 0.1709, 0.8342, 0.5927], ["Ga", 0.0016, 0.0006, 0.5862], ["Ga", 0.1712, 0.341, 0.5918], ["Ga", 0.3339, 0.6667, 0.5911], ["Ga", 0.3335, 0.163, 0.5929], ["Ga", 0.5006, 0.5006, 0.5929], ["Ga", 0.665, 0.834, 0.5933], ["Ga", 0.5002, 0.9975, 0.5913], ["Ga", 0.6703, 0.3329, 0.5931], ["Ga", 0.8363, 0.6655, 0.5947], ["Ga", 0.8377, 0.1692, 0.5912], ["N", 0.1665, 0.6676, 0.5785], ["N", 0.3339, 0.999, 0.5779], ["N", 0.1691, 0.1704, 0.5796], ["N", 0.3369, 0.5012, 0.5774], ["N", 0.5013, 0.833, 0.5779], ["N", 0.5009, 0.3316, 0.5803], ["N", 0.6705, 0.6687, 0.5805], ["N", 0.834, 0.9996, 0.5786], ["N", 0.6685, 0.1651, 0.579], ["N", 0.8336, 0.4993, 0.5788], ["N", 0.0038, 0.8347, 0.579], ["N", 0.0036, 0.3359, 0.5776], ["Ga", 0.1667, 0.6667, 0.5375], ["Ga", 0.3332, 0.9995, 0.5373], ["Ga", 0.1687, 0.169, 0.5372], ["Ga", 0.3342, 0.5005, 0.5371], ["Ga", 0.5, 0.8332, 0.5373], ["Ga", 0.5005, 0.3334, 0.5383], ["Ga", 0.6674, 0.667, 0.5386], ["Ga", 0.8316, 0.9997, 0.5369], ["Ga", 0.6666, 0.1667, 0.5377], ["Ga", 0.8333, 0.4998, 0.5379], ["Ga", 0.0004, 0.8315, 0.5373], ["Ga", 0.0009, 0.3345, 0.5371], ["N", 0.0, 0.5, 0.524], ["N", 0.1667, 0.8333, 0.524], ["N", 0.0, 0.0, 0.524], ["N", 0.1667, 0.3333, 0.524], ["N", 0.3333, 0.6667, 0.524], ["N", 0.3333, 0.1667, 0.524], ["N", 0.5, 0.5, 0.524], ["N", 0.6667, 0.8333, 0.524], ["N", 0.5, 0.0, 0.524], ["N", 0.6667, 0.3333, 0.524], ["N", 0.8333, 0.6667, 0.524], ["N", 0.8333, 0.1667, 0.524], ["Ga", 0.0, 0.5, 0.4827], ["Ga", 0.1667, 0.8333, 0.4827], ["Ga", 0.0, 0.0, 0.4827], ["Ga", 0.1667, 0.3333, 0.4827], ["Ga", 0.3333, 0.6667, 0.4827], ["Ga", 0.3333, 0.1667, 0.4827], ["Ga", 0.5, 0.5, 0.4827], ["Ga", 0.6667, 0.8333, 0.4827], ["Ga", 0.5, 0.0, 0.4827], ["Ga", 0.6667, 0.3333, 0.4827], ["Ga", 0.8333, 0.6667, 0.4827], ["Ga", 0.8333, 0.1667, 0.4827], ["N", 0.1667, 0.6667, 0.4691], ["N", 0.3333, 1.0, 0.4691], ["N", 0.1667, 0.1667, 0.4691], ["N", 0.3333, 0.5, 0.4691], ["N", 0.5, 0.8333, 0.4691], ["N", 0.5, 0.3333, 0.4691], ["N", 0.6667, 0.6667, 0.4691], ["N", 0.8333, 1.0, 0.4691], ["N", 0.6667, 0.1667, 0.4691], ["N", 0.8333, 0.5, 0.4691], ["N", 0.0, 0.8333, 0.4691], ["N", 1.0, 0.3333, 0.4691], ["Ga", 0.1667, 0.6667, 0.4278], ["Ga", 0.3333, 1.0, 0.4278], ["Ga", 0.1667, 0.1667, 0.4278], ["Ga", 0.3333, 0.5, 0.4278], ["Ga", 0.5, 0.8333, 0.4278], ["Ga", 0.5, 0.3333, 0.4278], ["Ga", 0.6667, 0.6667, 0.4278], ["Ga", 0.8333, 1.0, 0.4278], ["Ga", 0.6667, 0.1667, 0.4278], ["Ga", 0.8333, 0.5, 0.4278], ["Ga", 0.0, 0.8333, 0.4278], ["Ga", 1.0, 0.3333, 0.4278], ["N", 0.0, 0.5, 0.4143], ["N", 0.1667, 0.8333, 0.4143], ["N", 0.0, 0.0, 0.4143], ["N", 0.1667, 0.3333, 0.4143], ["N", 0.3333, 0.6667, 0.4143], ["N", 0.3333, 0.1667, 0.4143], ["N", 0.5, 0.5, 0.4143], ["N", 0.6667, 0.8333, 0.4143], ["N", 0.5, 0.0, 0.4143], ["N", 0.6667, 0.3333, 0.4143], ["N", 0.8333, 0.6667, 0.4143], ["N", 0.8333, 0.1667, 0.4143], ["Ga", 0.0, 0.5, 0.373], ["Ga", 0.1667, 0.8333, 0.373], ["Ga", 0.0, 0.0, 0.373], ["Ga", 0.1667, 0.3333, 0.373], ["Ga", 0.3333, 0.6667, 0.373], ["Ga", 0.3333, 0.1667, 0.373], ["Ga", 0.5, 0.5, 0.373], ["Ga", 0.6667, 0.8333, 0.373], ["Ga", 0.5, 0.0, 0.373], ["Ga", 0.6667, 0.3333, 0.373], ["Ga", 0.8333, 0.6667, 0.373], ["Ga", 0.8333, 0.1667, 0.373], ["N", 0.1667, 0.6667, 0.3595], ["N", 0.3333, 1.0, 0.3595], ["N", 0.1667, 0.1667, 0.3595], ["N", 0.3333, 0.5, 0.3595], ["N", 0.5, 0.8333, 0.3595], ["N", 0.5, 0.3333, 0.3595], ["N", 0.6667, 0.6667, 0.3595], ["N", 0.8333, 1.0, 0.3595], ["N", 0.6667, 0.1667, 0.3595], ["N", 0.8333, 0.5, 0.3595], ["N", 0.0, 0.8333, 0.3595], ["N", 1.0, 0.3333, 0.3595], ["H", 0.3333, 1.0, 0.338], ["H", 0.1667, 0.1667, 0.338], ["H", 0.3333, 0.5, 0.338], ["H", 0.5, 0.8333, 0.338], ["H", 0.6667, 0.6667, 0.338], ["H", 0.6667, 0.1667, 0.338], ["H", 0.8333, 0.5, 0.338], ["H", 0.0, 0.8333, 0.338], ["H", 1.0, 0.3333, 0.338], ["Ga", 0.997, 0.5002, 0.9992], ["Ga", 0.1659, 0.8334, 0.9998], ["Ga", 0.9961, 0.9984, 0.0012], ["Ga", 0.165, 0.332, 0.0001], ["Ga", 0.3321, 0.6679, 0.0005], ["Ga", 0.3336, 0.1682, 0.9987], ["Ga", 0.4971, 0.5001, 0.0006], ["Ga", 0.6653, 0.8334, 0.0011], ["Ga", 0.5006, 0.0025, 0.9997], ["Ga", 0.6638, 0.33, 0.0012], ["Ga", 0.8339, 0.6676, 0.0005], ["Ga", 0.8297, 0.1642, 0.0], ["N", 0.1646, 0.6656, 0.0134], ["N", 0.3318, 0.0017, 0.0129], ["N", 0.1658, 0.1651, 0.013], ["N", 0.3298, 0.5004, 0.0138], ["N", 0.4994, 0.8354, 0.0135], ["N", 0.4974, 0.334, 0.0136], ["N", 0.6659, 0.665, 0.0137], ["N", 0.8306, 0.9983, 0.0147], ["N", 0.6642, 0.165, 0.0147], ["N", 0.8306, 0.4989, 0.0133], ["N", 0.0009, 0.8334, 0.014], ["N", 0.9989, 0.3342, 0.0124], ["Ga", 0.1663, 0.6665, 0.0545], ["Ga", 0.3332, 0.0006, 0.0543], ["Ga", 0.1671, 0.1664, 0.0545], ["Ga", 0.3327, 0.5001, 0.0548], ["Ga", 0.5002, 0.8342, 0.0547], ["Ga", 0.4994, 0.3332, 0.0546], ["Ga", 0.6667, 0.6663, 0.0548], ["Ga", 0.8328, 0.9999, 0.0551], ["Ga", 0.6661, 0.1659, 0.055], ["Ga", 0.833, 0.4999, 0.0546], ["Ga", 0.0005, 0.8335, 0.0548], ["Ga", 0.9998, 0.3336, 0.0542], ["N", 0.0, 0.5, 0.0683], ["N", 0.1667, 0.8333, 0.0683], ["N", 0.0, 0.0, 0.0683], ["N", 0.1667, 0.3333, 0.0683], ["N", 0.3333, 0.6667, 0.0683], ["N", 0.3333, 0.1667, 0.0683], ["N", 0.5, 0.5, 0.0683], ["N", 0.6667, 0.8333, 0.0683], ["N", 0.5, 0.0, 0.0683], ["N", 0.6667, 0.3333, 0.0683], ["N", 0.8333, 0.6667, 0.0683], ["N", 0.8333, 0.1667, 0.0683], ["Ga", 0.0, 0.5, 0.1097], ["Ga", 0.1667, 0.8333, 0.1097], ["Ga", 0.0, 0.0, 0.1097], ["Ga", 0.1667, 0.3333, 0.1097], ["Ga", 0.3333, 0.6667, 0.1097], ["Ga", 0.3333, 0.1667, 0.1097], ["Ga", 0.5, 0.5, 0.1097], ["Ga", 0.6667, 0.8333, 0.1097], ["Ga", 0.5, 0.0, 0.1097], ["Ga", 0.6667, 0.3333, 0.1097], ["Ga", 0.8333, 0.6667, 0.1097], ["Ga", 0.8333, 0.1667, 0.1097], ["N", 0.1667, 0.6667, 0.1232], ["N", 0.3333, 1.0, 0.1232], ["N", 0.1667, 0.1667, 0.1232], ["N", 0.3333, 0.5, 0.1232], ["N", 0.5, 0.8333, 0.1232], ["N", 0.5, 0.3333, 0.1232], ["N", 0.6667, 0.6667, 0.1232], ["N", 0.8333, 1.0, 0.1232], ["N", 0.6667, 0.1667, 0.1232], ["N", 0.8333, 0.5, 0.1232], ["N", 0.0, 0.8333, 0.1232], ["N", 1.0, 0.3333, 0.1232], ["Ga", 0.1667, 0.6667, 0.1645], ["Ga", 0.3333, 1.0, 0.1645], ["Ga", 0.1667, 0.1667, 0.1645], ["Ga", 0.3333, 0.5, 0.1645], ["Ga", 0.5, 0.8333, 0.1645], ["Ga", 0.5, 0.3333, 0.1645], ["Ga", 0.6667, 0.6667, 0.1645], ["Ga", 0.8333, 1.0, 0.1645], ["Ga", 0.6667, 0.1667, 0.1645], ["Ga", 0.8333, 0.5, 0.1645], ["Ga", 0.0, 0.8333, 0.1645], ["Ga", 1.0, 0.3333, 0.1645], ["N", 0.0, 0.5, 0.178], ["N", 0.1667, 0.8333, 0.178], ["N", 0.0, 0.0, 0.178], ["N", 0.1667, 0.3333, 0.178], ["N", 0.3333, 0.6667, 0.178], ["N", 0.3333, 0.1667, 0.178], ["N", 0.5, 0.5, 0.178], ["N", 0.6667, 0.8333, 0.178], ["N", 0.5, 0.0, 0.178], ["N", 0.6667, 0.3333, 0.178], ["N", 0.8333, 0.6667, 0.178], ["N", 0.8333, 0.1667, 0.178], ["Ga", 0.0, 0.5, 0.2193], ["Ga", 0.1667, 0.8333, 0.2193], ["Ga", 0.0, 0.0, 0.2193], ["Ga", 0.1667, 0.3333, 0.2193], ["Ga", 0.3333, 0.6667, 0.2193], ["Ga", 0.3333, 0.1667, 0.2193], ["Ga", 0.5, 0.5, 0.2193], ["Ga", 0.6667, 0.8333, 0.2193], ["Ga", 0.5, 0.0, 0.2193], ["Ga", 0.6667, 0.3333, 0.2193], ["Ga", 0.8333, 0.6667, 0.2193], ["Ga", 0.8333, 0.1667, 0.2193], ["N", 0.1667, 0.6667, 0.2328], ["N", 0.3333, 1.0, 0.2328], ["N", 0.1667, 0.1667, 0.2328], ["N", 0.3333, 0.5, 0.2328], ["N", 0.5, 0.8333, 0.2328], ["N", 0.5, 0.3333, 0.2328], ["N", 0.6667, 0.6667, 0.2328], ["N", 0.8333, 1.0, 0.2328], ["N", 0.6667, 0.1667, 0.2328], ["N", 0.8333, 0.5, 0.2328], ["N", 0.0, 0.8333, 0.2328], ["N", 1.0, 0.3333, 0.2328], ["H", 0.3333, 1.0, 0.2544], ["H", 0.1667, 0.1667, 0.2544], ["H", 0.3333, 0.5, 0.2544], ["H", 0.5, 0.8333, 0.2544], ["H", 0.6667, 0.6667, 0.2544], ["H", 0.6667, 0.1667, 0.2544], ["H", 0.8333, 0.5, 0.2544], ["H", 0.0, 0.8333, 0.2544], ["H", 1.0, 0.3333, 0.2544], ["O", 0.0385, 0.221, 0.6789], ["O", 0.9938, 0.3624, 0.7821], ["Ta", 0.5981, 0.8953, 0.6651], ["O", 0.4677, 0.0001, 0.9609], ["Ta", 0.314, 0.3254, 0.9377], ["O", 0.4243, 0.1145, 0.851], ["O", 0.6417, 0.8592, 0.8542], ["Ga", 0.3509, 0.9006, 0.714], ["O", 0.9846, 0.8816, 0.7935], ["O", 0.122, 0.3997, 0.7277], ["Ta", 0.9843, 0.6556, 0.9366], ["O", 0.6529, 0.4408, 0.6832], ["O", 0.9836, 0.5242, 0.9606], ["O", 0.3421, 0.4006, 0.6845], ["Ta", 0.6101, 0.6793, 0.8451], ["O", 0.046, 0.139, 0.7417], ["O", 0.2389, 0.3527, 0.7881], ["O", 0.723, 0.453, 0.7612], ["O", 0.9764, 0.019, 0.8706], ["Ga", 0.8103, 0.866, 0.7907], ["Ta", 0.74, 0.5027, 0.7207], ["O", 0.7788, 0.6934, 0.8663], ["O", 0.205, 0.2175, 0.9061], ["O", 0.6371, 0.2919, 0.9635], ["Ta", 0.2471, 0.0122, 0.8363], ["O", 0.7003, 0.7091, 0.8107], ["Ga", 0.8457, 0.2884, 0.7222], ["O", 0.6524, 0.7933, 0.9624], ["O", 0.7763, 0.8747, 0.7543], ["Ta", 0.6768, 0.2711, 0.669], ["O", 0.1651, 0.8152, 0.9608], ["O", 0.3589, 0.4983, 0.9166], ["O", 0.1487, 0.8926, 0.7436], ["O", 0.2518, 0.9109, 0.8035], ["Ta", 0.097, 0.822, 0.7793], ["O", 0.1883, 0.3446, 0.8544], ["O", 0.6634, 0.165, 0.9147], ["Ta", 0.5265, 0.1733, 0.9353], ["O", 0.366, 0.0052, 0.9154], ["O", 0.516, 0.2103, 0.7905], ["Ta", 0.8582, 0.9784, 0.7223], ["O", 0.8724, 0.6755, 0.6317], ["O", 0.3387, 0.6592, 0.6289], ["O", 0.4783, 0.3621, 0.8256], ["Ta", 0.4844, 0.6598, 0.936], ["O", 0.4453, 0.0452, 0.7384], ["Ga", 0.951, 0.8431, 0.8766], ["O", 0.4643, 0.4976, 0.9621], ["O", 0.1807, 0.3711, 0.6306], ["Ta", 0.0123, 0.3298, 0.6527], ["O", 0.927, 0.4834, 0.7301], ["Ta", 0.1096, 0.564, 0.7071], ["O", 0.1131, 0.876, 0.859], ["Ta", 0.6548, 0.5, 0.8946], ["O", 0.4524, 0.7914, 0.9154], ["O", 0.833, 0.5436, 0.9112], ["O", 0.4249, 0.5748, 0.8274], ["Ta", 0.0593, 0.2068, 0.8811], ["O", 0.0052, 0.6284, 0.7815], ["O", 0.214, 0.1513, 0.8267], ["Ga", 0.1703, 0.2802, 0.7068], ["O", 0.9561, 0.9745, 0.9634], ["O", 0.179, 0.315, 0.9613], ["O", 0.7442, 0.2421, 0.7623], ["Ta", 0.3125, 0.3761, 0.824], ["O", 0.1761, 0.8244, 0.6329], ["O", 0.6668, 0.8743, 0.6307], ["O", 0.429, 0.8977, 0.6796], ["O", 0.8864, 0.1954, 0.6285], ["Ta", 0.5877, 0.2732, 0.832], ["O", 0.2682, 0.1855, 0.7125], ["Ta", 0.8673, 0.4268, 0.7813], ["O", 0.7959, 0.9692, 0.9165], ["O", 0.5184, 0.3417, 0.9165], ["O", 0.1529, 0.7106, 0.9144], ["O", 0.5251, 0.3617, 0.731], ["O", 0.6604, 0.3787, 0.8656], ["O", 0.8868, 0.3584, 0.68], ["O", 0.4774, 0.5006, 0.631], ["Ga", 0.1488, 0.9993, 0.7136], ["O", 0.0362, 0.65, 0.6846], ["Ga", 0.8123, 0.1427, 0.9269], ["O", 0.7199, 0.9018, 0.6922], ["Ga", 0.0113, 0.6591, 0.6469], ["O", 0.6848, 0.3197, 0.6314], ["O", 0.4717, 0.9802, 0.6297], ["Ta", 0.7517, 0.0505, 0.8401], ["O", 0.3537, 0.6929, 0.9616], ["O", 0.7957, 0.1345, 0.9637], ["O", 0.7774, 0.3918, 0.8153], ["O", 0.2534, 0.7153, 0.7248], ["Ga", 0.4423, 0.3117, 0.6946], ["Ta", 0.3362, 0.9901, 0.6527], ["O", 0.4885, 0.6952, 0.6748], ["O", 0.236, 0.937, 0.6891], ["Ta", 0.3221, 0.8389, 0.9336], ["Ta", 0.3649, 0.5405, 0.654], ["O", 0.3527, 0.1944, 0.9588], ["O", 0.9824, 0.9511, 0.7001], ["O", 0.9797, 0.2578, 0.9094], ["O", 0.5267, 0.5254, 0.8717], ["O", 0.8218, 0.0206, 0.8075], ["O", 0.8197, 0.1216, 0.7225], ["O", 0.7942, 0.6794, 0.7222], ["O", 0.1781, 0.5094, 0.6756], ["O", 0.9578, 0.8207, 0.915], ["O", 0.4694, 0.1771, 0.6735], ["Ta", 0.564, 0.2262, 0.7528], ["Ta", 0.8263, 0.8495, 0.9385], ["O", 0.6757, 0.2689, 0.7134], ["O", 0.0097, 0.4999, 0.631], ["O", 0.8978, 0.1973, 0.8573], ["O", 0.6721, 0.1007, 0.6678], ["O", 0.6392, 0.1215, 0.8307], ["Ga", 0.0916, 0.2954, 0.7635], ["O", 0.8598, 0.6925, 0.9615], ["O", 0.6535, 0.6613, 0.9192], ["O", 0.2999, 0.1077, 0.6301]]}, "definitions": "The barrier for holes is the channel's valence edge less the insulator's, and that for electrons is the insulator's conduction edge less the channel's. By our own rule, the glass's valence edge passes over one filled level for every 20 anions, which in oxides usually puts it 0.2 to 0.7 eV under the highest, and with nitrogen can put it further. Its conduction edge passes over up to as many empty levels that are spread over fewer than ten atoms.", "run_times": ["r²SCAN and HSE06 on the channel's crystal (4 atoms): 11 s on 16 vCPUs (Intel Xeon).", "melt, quench and vibrations of the glass with PET-MAD, 6 runs (96 atoms): 1,334 to 1,470 s each on 4 vCPUs (AMD EPYC).", "r²SCAN relaxation of the glass in the DFT code, 6 runs (96 atoms): 262 to 1,346 s each on 16 vCPUs (Intel Xeon).", "levels of the glass in the DFT code, once with HSE06 and twice with dielectric-dependent PBE0, 6 runs (96 atoms): 199 to 404 s each on 16 vCPUs (AMD EPYC).", "melt and quench of the insulator on the channel with PET-MAD, 10 runs (286 atoms): 1,028 to 1,871 s each on 16 vCPUs (AMD EPYC, Intel Xeon).", "r²SCAN relaxation of the stack in the DFT code, 10 runs (376 atoms): 336 to 898 s each on 16 vCPUs (AMD EPYC, Intel Xeon)."]}